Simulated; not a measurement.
{"formula": "C11H6ClMnO4S", "space_group": "P-1", "property": "orbital make-up of the electronic states", "method": {"name": "r²SCAN+rVV10, with Löwdin's projections of the states", "program": "our DFT code", "known_error": "In our tests on 61 crystals, our DFT code and VASP agreed within 0.05 eV on a centre and 1 point on a share nine times in ten, but another choice of orbitals often changes a share by 10 to 60% of itself, and typically moves a centre by 0.1 eV, or by 0.3 for an early metal's d and 0.7 for a metal's p."}, "notes": ["Our DFT code projects the states on free atoms' orbitals, made orthogonal by Löwdin's method, and our own script averages over energy, so counts and shares are approximate.", "A shell's centre is the mean energy of the middle 80% of its filled states, over all its element's atoms, and its marks are the means around their 10% and 90% points. Its count includes its share of the bonds, so a formally empty shell has one too.", "Energies are from the valence-band top, and states are counted down to −12 eV. A shell may have gaps between its marks, so its centre is a mean and needn't be a level. Weight in a distant band can pull a mark far out, and the centre too.", "The shares of the highest filled and the lowest empty state are means over any states that are degenerate with them. Those within 0.3 eV can differ, since a flatter band nearby can outweigh that state.", "The rest of the states lies in shells that aren't named, such as most elements' outer s, or in no orbital, as between the atoms. Most metals' empty p shells aren't projected on, so their neighbours' counts and shares take in part of that weight.", "The remaining notes are on the crystal's structure and ground state.", "In a crystal of molecules, the gap in r²SCAN+rVV10 was typically 35 to 45% narrower than by G₀W₀ in our tests."], "caution": "Some of these results are doubtful; see the notes after them.", "structure": {"cell": {"a": 6.853, "b": 9.144, "c": 10.106, "alpha": 99.23, "beta": 107.77, "gamma": 92.97}, "sites": [["Mn", "2i", 0.1831, 0.1653, 0.0597], ["H", "2i", 0.1263, 0.9289, 0.297], ["H", "2i", 0.1305, 0.0717, 0.7009], ["H", "2i", 0.1447, 0.5954, 0.4238], ["H", "2i", 0.2441, 0.8091, 0.6236], ["H", "2i", 0.3854, 0.0985, 0.4751], ["H", "2i", 0.4858, 0.3132, 0.6744], ["C", "2i", 0.0003, 0.9976, 0.2932], ["C", "2i", 0.0074, 0.7331, 0.0522], ["C", "2i", 0.0299, 0.6628, 0.447], ["C", "2i", 0.0633, 0.1293, 0.4115], ["C", "2i", 0.0842, 0.7829, 0.5585], ["C", "2i", 0.1759, 0.3704, 0.6357], ["C", "2i", 0.2478, 0.3206, 0.205], ["C", "2i", 0.2686, 0.1659, 0.4958], ["C", "2i", 0.3267, 0.2861, 0.6082], ["C", "2i", 0.3577, 0.0569, 0.17], ["C", "2i", 0.3789, 0.2304, 0.9925], ["O", "2i", 0.1202, 0.6674, 0.1216], ["O", "2i", 0.2962, 0.42, 0.2974], ["O", "2i", 0.4657, 0.9911, 0.2432], ["O", "2i", 0.5046, 0.2699, 0.9491], ["S", "2i", 0.0945, 0.9451, 0.8796], ["Cl", "2i", 0.2442, 0.5192, 0.777]], "relaxed_in": "r²SCAN+rVV10", "starting_structure": "a measured one from the Crystallography Open Database"}, "values": {"filled_shells": {"Mn 3d": {"electrons_per_atom": 6.0, "centre_eV": -1.73, "lower_mark_eV": -6.1, "upper_mark_eV": -0.1}, "H 1s": {"electrons_per_atom": 0.7, "centre_eV": -5.73, "lower_mark_eV": -10.0, "upper_mark_eV": -2.8}, "C 2p": {"electrons_per_atom": 2.6, "centre_eV": -5.09, "lower_mark_eV": -8.8, "upper_mark_eV": -1.2}, "O 2p": {"electrons_per_atom": 4.4, "centre_eV": -6.29, "lower_mark_eV": -8.8, "upper_mark_eV": -3.6}, "S 3p": {"electrons_per_atom": 4.2, "centre_eV": -2.26, "lower_mark_eV": -5.7, "upper_mark_eV": -0.1}, "Cl 3p": {"electrons_per_atom": 5.1, "centre_eV": -2.98, "lower_mark_eV": -6.4, "upper_mark_eV": -1.2}}, "shares_within_0.3_eV_of_the_valence_band_top_percent": {"Mn 3d": 39, "S 3p": 25, "C 2p": 19, "O 2p": 8, "Cl 3p": 4, "H 1s": 1, "the rest": 3}, "shares_within_0.3_eV_of_the_conduction_band_bottom_percent": {"C 2p": 38, "Mn 3d": 25, "O 2p": 16, "S 3p": 11, "the rest": 10}, "shares_of_the_highest_filled_state_percent": {"Mn 3d": 59, "S 3p": 17, "C 2p": 10, "O 2p": 9, "Cl 3p": 1, "the rest": 3}, "shares_of_the_lowest_empty_state_percent": {"C 2p": 39, "Mn 3d": 25, "O 2p": 16, "S 3p": 9, "Cl 3p": 1, "the rest": 10}}, "ground_state": {"method": "r²SCAN+rVV10", "program": "our DFT code", "energy_above_hull_meV_per_atom": 314, "magnetic_order": "none"}, "notes_on_the_results": {"notes": ["What a shell has below the lowest energy that is counted, as in the 2s bands of N, O and F, is left out, so its count can be short. That limit may run through a band here, so the marks and centres of H 1s may depend on it."]}, "run_times": {"this_property": ["Our DFT code, r²SCAN+rVV10 single point with density of states (48 atoms, 36 k-points, 378-point k-mesh for the density of states): 1.8 min on 16 vCPUs (AMD EPYC)."]}}